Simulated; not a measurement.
{"formula": "MnIrSi", "space_group": "P-62m", "property": "Mössbauer parameters", "of": {"nucleus": "193Ir"}, "method": {"name": "r²SCAN", "program": "dft", "known_error": "These runs use the DFT code's usual PAW data, as the ground state did."}, "notes": ["The hyperfine field rests on the calculated magnetic order, leaves out its orbital and dipolar parts, which can be as large, and isn't given as a value. It has hardly been tested at this nucleus, and may be several times off.", "Spin–orbit coupling is left out, which can move the gradients at and beside Ir. In our tests it moved some heavy elements' by next to nothing, and Bi's in Bi₂Se₃ by over half.", "The gradients are those of the magnetic state, whose order, uneven filling of the orbitals or slight distortion can give a site a gradient or an asymmetry that the structure's symmetry forbids.", "The remaining notes are on the crystal's structure and ground state.", "r²SCAN can give a metal moments that are too large, or that the real one lacks, and can choose the wrong order.", "r²SCAN's large moments on Mn made several metals' volumes over 5% too large in our tests."], "caution": "The crystal's structure or ground state is in some doubt; see the notes after the results.", "values": {"sites": {"Ir": {"isomer_shift_mm_per_s": -0.05, "quadrupole_splitting_mm_per_s": 1.51, "Vzz_1e21_V_per_m2": 9.21, "asymmetry": 0.62, "Vzz_axis": "along c", "contact_hyperfine_field_T": null}}}, "structure": {"cell": {"a": 6.344, "c": 3.624}, "sites": [["Mn", "3f", 0.4094, 0, 0], ["Ir", "3g", 0.741, 0, 0.5], ["Si", "1a", 0, 0, 0], ["Si", "2d", "1/3", "2/3", 0.5]], "relaxed_in": "r²SCAN", "starting_structure": "a calculated one from the Open Quantum Materials Database"}, "ground_state": {"method": "r²SCAN", "program": "dft", "energy_above_hull_meV_per_atom": 36, "magnetic_order": "ferromagnetic"}, "notes_on_the_results": {"notes": ["The parameters are for atoms at rest. Velocities are for the γ ray of 73 keV. The splitting has the sign of eQVzz, for the ground level's tabulated quadrupole moment Q of +751 mb (Stone, IAEA, INDC(NDS)-0833, 2021).", "At Ir the calculation gives a contact hyperfine field of −123.1 T, counted as positive along the crystal's net spin moment.", "By Löwdin's projections in the DFT code, Ir's d orbitals hold 8.19 electrons, and dxy + dx²−y² − (dxz + dyz)/2 − dz² is −0.15, with z along the axis of Vzz. These counts move charge from anions to cations, so they compare only between sites with like neighbours, and to about 0.03 electron. A positive imbalance makes Vzz more positive, but uneven p orbitals, which aren't counted, often outweigh it.", "The isomer shift is against Ir metal, from the density at the nucleus by a straight line that is fitted to the measured shifts of 7 sites. So few sites make the known error itself unsure, and five of them are complex ions, which we calculated in salts of our own choice.", "The remaining notes are on the crystal's structure and ground state.", "The crystal lies 36 meV per atom above another structure of this formula, one from the Materials Project in space group Pnma."]}, "run_times": {"this_property": ["r²SCAN single point with electric field gradients (9 atoms, 3,887 k-points, spin-polarised): 2.3 min on 4 vCPUs (Intel Xeon).", "r²SCAN single point with electric field gradients on a coarser k-mesh as a check (9 atoms, 1,800 k-points, spin-polarised): 4.5 min on 4 vCPUs (Intel Xeon).", "r²SCAN single point (9 atoms, 896 k-points, spin-polarised): 99 s on 4 vCPUs (AMD EPYC).", "Together these used 34 vCPU-minutes."]}}